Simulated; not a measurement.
{"formula": "Na3Ir2O6", "space_group": "R-3", "property": "refractive index and optical absorption", "method": {"name": "r²SCAN by independent particles, moved to HSE06's gap, without excitons, local fields, phonons or spin–orbit coupling", "program": "The DFT code (and the DFT code for the ground state's spin–orbit coupling)", "known_error": "In our test on PbTe, whose gap spin–orbit coupling nearly closes, this method falsely made it a solar cell of 28% efficiency."}, "notes": ["Spin–orbit coupling, which is left out, may change the gap and this spectrum.", "The onsets share the error of HSE06's gap. In our one test on a magnet of a 4d or 5d metal HSE06's gap was about 2 eV wider than the measured one, and in 44 magnetic insulators of 3d metals it missed by 0.7 eV on average.", "Coordinates of k are in the reciprocal axes of the conventional cell.", "The remaining notes are on the crystal's structure and ground state.", "With spin–orbit coupling a gap in r²SCAN is usually too narrow, so it needn't be nearer the real one than the gap without.", "The magnetic orders were compared without spin–orbit coupling, which is strong on Ir, and can change which is lowest.", "r²SCAN can choose the wrong magnetic order, or give one to a crystal that really has none."], "caution": "Some of these results are doubtful; see the notes after them.", "structure": {"cell": {"a": 9.745, "c": 10.519}, "sites": [["Na", "18f", 0.0224, 0.3951, 0.3608], ["Ir", "3a", 0, 0, 0], ["Ir", "3b", 0, 0, 0.5], ["Ir", "6c", 0, 0, 0.2405], ["O", "18f", 0.0141, 0.1554, 0.3686], ["O", "18f", 0.0211, 0.1688, 0.8811]], "relaxed_in": "r²SCAN", "starting_structure": "a guess, made by putting other elements into another crystal's structure, and relaxing or resizing it with learned potentials"}, "values": {"refractive_index_at_long_wavelengths": 3.25, "electronic_permittivity": 12.8, "refractive_index_at_589_nm": 1.82, "refractive_index_at_589_nm_by_polarisation": {"across c": 2.04, "along c": 1.38}, "birefringence_at_long_wavelengths": 3.206, "birefringence_at_589_nm": 0.66, "abbe_number": null, "onset_of_direct_absorption_at_1_per_μm_eV": 1.07, "onset_above_band_gap_eV": 0.14, "onset_of_direct_absorption_at_10_per_μm_eV": 1.09, "direct_absorption_at_589_nm_per_μm": 34, "efficiency_of_an_ideal_solar_cell_0.5_μm_thick_by_direct_absorption_percent": 26.3}, "ground_state": {"method": "r²SCAN", "program": "The DFT code, and the DFT code for spin–orbit coupling, in r²SCAN's locally collinear form", "energy_above_hull_meV_per_atom": 74, "magnetic_order": "ferrimagnetic"}, "notes_on_the_results": {"notes": ["Spin–orbit coupling takes much of r²SCAN's gap, so this spectrum, which lacks it, may be far from the real one.", "Every transition is moved up by 0.79 eV, which makes the least direct gap 1.07 eV, as in HSE06. The band gap in HSE06 is 0.93 eV, and without phonons nothing is absorbed between the two.", "The transition across r²SCAN's least direct gap, at the zone-boundary point k = (0.5, 0, 0.5), is weak: its Kane energy 2|p|²/m is 0.03 eV, as a mean over polarisations (0.02 across c and 0.05 along c). No transition at that point up to 3.0 eV higher has a mean Kane energy of 1 eV. But absorption is strong just above that gap, so the transition across the least direct gap doesn't describe the edge.", "Up to 8 eV, the mean ε₂, smoothed by 0.1 eV, has peaks of 31 at 1.2 eV, 2.8 at 3.4 eV, 2.3 at 5.0 eV and 9.4 at 7.0 eV.", "Light of 589 nm lies above the direct gap, so the index there is the real part of a complex one, which we haven't tested and which can change fast with the wavelength. The mean index doesn't rise from 656 nm to 486, where it is 2.86 and 1.77, so it has no Abbe number.", "The mean indices, the absorption, its onsets and the efficiency are from n and k averaged over the three principal polarisations, whose permittivities are the eigenvalues of the complex tensor. The electronic permittivity is the mean of those eigenvalues in the static limit, and so needn't be the mean index squared. At 589 nm the three polarisations have indices of 1.38, 2.04 and 2.04, and coefficients 4πk/λ of 99, 1.8 and 1.8 per μm. Where the polarisations differ much, a real film or powder can be far from their mean, depending on its grains' size and orientation. For the first polarisation, ε₁ is negative, and a flat face would reflect 80% of the light, so the coefficient says how fast light dies away inside the crystal, and not how much of a beam is absorbed. Strong transitions at lower photon energies push at least one polarisation's ε₁ near or below zero there. Local fields and those transitions' lifetimes would move and weaken that resonance, so the values at this wavelength are only rough.", "Sunlight (AM1.5G) offers 51.9 mA/cm² above the band gap of 0.93 eV, of which a film 500 nm thick on a mirror, with no reflection at its front, absorbs 44.9 by direct transitions. With only the radiative loss of a perfect absorber with that gap, a film's efficiency would be 26.3%. That is as uncertain as the absorption near the edge.", "The shift exceeds the gap that it corrects, so the strength of the absorption near the edge is uncertain. Where that absorption is strong, the index is uncertain too, even at long wavelengths. In a magnet one shift for all transitions is crude, and those within an ion's own shell, which colour many such crystals, are missing. Its magnetic order, with its orbitals, has less symmetry than the given structure, and so adds to any difference between polarisations. Domains, or warmth, would average that part out. If p, d or f levels of Ir form a band edge, spin–orbit coupling mixes them, which can brighten a weak or forbidden transition, though not one that parity forbids.", "HSE06 can hold up moments and open a false gap in a compound of a 4d or 5d metal that is really a metal, as many ruthenates and molybdates are.", "The remaining notes are on the crystal's structure and ground state.", "In its magnetic order, a distortion shifts atoms by up to 0.02 Å, which is averaged out in the structure that is given.", "Without a U, the gap in r²SCAN of a compound with moments on an open d shell can be several times too narrow.", "Spin–orbit coupling takes the ground state's largest spin moment from 0.44 to 0.19 μB.", "The two runs' gaps are none with the coupling and 0.15 eV without it, where one under 0.05 eV counts as none. The run with the coupling was started afresh, and also from larger moments. The starts ended within 0.1 meV per atom of each other, and the first is given. With the coupling, single spins ended up to 180° from their starting order and axis, so its changes include that.", "With spin–orbit coupling, Ir's spin density can point many ways within each atom, and r²SCAN has no unique form for that. The run with it takes the locally collinear form, which follows the spin's direction at each point. The gap and Ir's spin can depend strongly on that choice, and on the code. The projected form, which is the DFT code's default and takes only the spin along one axis, tends to give narrower gaps, and the multicollinear form wider ones. None is known to be the most accurate."]}, "run_times": {"this_property": ["HSE06 single point with band energies, 2 runs (22 atoms, 32 k-points, bands at 2 k-points, spin-polarised): 60 s to 1.9 min each on 16 vCPUs.", "PBEsol+U single point, 5 runs (22 atoms, 3×3×3 k-mesh, spin-polarised): 17 to 58 s each on 4 vCPUs (Intel Xeon), summing to 3.0 min.", "PBEsol+U search for the lowest filling of the orbitals (22 atoms, 3×3×3 k-mesh, spin-polarised, light settings): 3.5 min on 4 vCPUs (Intel Xeon).", "r²SCAN single point with independent-particle optics (22 atoms, 162 k-points, 181 bands, k·p interpolation between the k-points, spin-polarised): 84 s on 16 vCPUs (Intel Xeon).", "r²SCAN single point with independent-particle optics (22 atoms, 162 k-points, 1 k-point for the optics, 46 empty bands, spin-polarised): 2.0 min on 16 vCPUs (Intel Xeon).", "Together these used 2.1 vCPU-hours."]}}